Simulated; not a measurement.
{"material": "amorphous Si₅₁B₃₅La₁₄ oxide", "family": "silicate glasses and oxynitrides", "design": {"base": "Si", "second": "La", "second_percent": 14, "third": "B", "third_percent": 35, "fourth": null, "fourth_percent": 0, "nitrogen": 0}, "nominal_atomic_percent": {"B": 12.7, "La": 5.08, "O": 63.7, "Si": 18.51}, "method": "One cell of this glass, which learned potentials quenched from the melt and DFT then relaxed. One cell's values scatter about the glass's. Springs kept the hot anions from pairing. So fast a quench leaves more disorder than a real glass has, and the composition may really crystallise or unmix. VASP then calculated the cells in r²SCAN+rVV10 at one k-point, without spin. A cell counts as relaxed if no force is over 0.15 eV/Å. A learned potential proposes how the ions follow a strain or a field, and directions in which it slides are pinned. That can leave one cell's modulus a fifth too high. The moduli are Voigt's averages, an upper bound. Neighbours are counted within 1.32 times the cation's usual distance to its three nearest anions, and their means are over the cations. The mean bond length averages each kind of bond's median. The formation energy is from the elements' crystals and molecules, whose runs had their own cutoff and k-meshes, with no correction. The electrons' responses are plain r²SCAN's. The spectrum is of independent electrons on a finer mesh, with the empty bands raised by HSE06's shift. Tauc's line is fitted where α is 30,000 to 200,000 per cm, and no gap is given where it ends well below the cells' lowest transitions. The index is at 633 nm, from ε∞ in a finite field, with that spectrum's dispersion.", "check_against_measurements": {"summary": "Against measurements on dense films and bulk glasses of oxides and oxynitrides, this method's mean error, and its root-mean-square error in a change, were: density 1% low and 5% (45 cases); Young's modulus 18% low and 21% (29 cases); index 1% high and 3% (34 cases); dielectric constant κ 3% low and 37% (76 cases); Tauc gap 13% low and 23% (31 cases, and 1 with no value). Over amorphous materials of all sorts, they were 1% high and 2% for 50 bond lengths, and 1% high and 13% for 53 coordination numbers. No formation energy or thermal conductivity was compared.", "properties": {"density": {"bar": "met", "least_change_taken_as_resolved": "12%"}, "Young's modulus": {"bar": "missed, with an error in a change of 21% (23% among films), against a bar of 11% and 64% for predicting no change", "least_change_taken_as_resolved": "26%"}, "refractive index": {"bar": "missed, with an error in a change of 4.1% among films, against a bar of 3.5% and 19% for predicting no change", "least_change_taken_as_resolved": "7%"}, "dielectric constant κ": {"bar": "missed, with an error in a change of 37% (45% among films), against a bar of 15% and 90% for predicting no change", "least_change_taken_as_resolved": "57%"}, "Tauc gap": {"bar": "missed, with an error in a change of 23%, against a bar of 9% and 39% for predicting no change", "least_change_taken_as_resolved": "26%"}, "mean bond length": {"bar": "missed, with an error in a change of 2.7% among films, against a bar of 2% and 22% for predicting no change", "least_change_taken_as_resolved": "4%"}, "mean coordination number": {"bar": "missed, with an error in a change of 13% (15% among films), against a bar of 10% and 69% for predicting no change", "least_change_taken_as_resolved": "17%"}}}, "atoms_in_the_cell": {"B": 13, "La": 5, "O": 65, "Si": 19}, "density_g_per_cm3": 2.921, "youngs_modulus_gpa": 54.35, "mean_coordination": 3.973, "mean_bond_length_angstrom": 1.738, "formation_energy_ev_per_atom": -2.94, "static_dielectric_constant": 6.355, "refractive_index": 1.586, "tauc_gap_ev": 6.957, "bulk_modulus_gpa": 36.808, "shear_modulus_gpa": 21.672, "electronic_dielectric_constant": 2.488, "hse06_gap_between_levels_at_gamma_ev": 5.965, "failures": [], "structure_from_the_learned_potential": {"cubic_cell_side_angstrom": 11.108, "positions_angstrom": {"B": [[3.77, 2.015, 4.798], [0.71, 9.89, 3.368], [1.953, 0.081, 8.73], [0.608, 1.922, 9.438], [4.236, 1.205, 10.768], [4.584, 4.72, 6.875], [8.455, 1.699, 2.322], [8.05, 0.342, 4.343], [9.74, 0.921, 6.952], [7.687, 2.331, 7.301], [3.648, 5.525, 2.523], [11.029, 3.598, 3.846], [0.666, 10.917, 10.829]], "La": [[8.287, 11.029, 10.703], [7.703, 6.922, 10.994], [10.152, 3.263, 0.43], [0.399, 6.383, 3.525], [1.31, 3.374, 6.932]], "O": [[1.711, 8.931, 3.375], [5.852, 3.353, 2.249], [2.496, 8.534, 10.789], [4.096, 9.552, 1.414], [10.629, 10.083, 0.056], [4.251, 8.198, 3.924], [10.916, 8.806, 7.965], [10.987, 1.069, 6.299], [8.923, 1.989, 6.787], [0.373, 4.231, 4.976], [0.148, 1.184, 10.519], [4.535, 3.745, 7.827], [2.834, 2.382, 5.68], [8.355, 3.076, 2.151], [0.429, 7.756, 1.23], [1.269, 10.437, 9.593], [0.852, 10.993, 4.14], [8.57, 9.071, 9.329], [9.396, 10.955, 7.716], [2.605, 5.82, 3.225], [4.858, 6.121, 2.428], [7.957, 5.926, 6.279], [1.647, 10.781, 0.814], [6.374, 6.86, 4.461], [10.069, 7.021, 5.057], [5.246, 10.409, 6.898], [0.29, 7.074, 9.935], [5.855, 8.215, 10.883], [6.274, 8.401, 2.304], [8.658, 8.464, 6.757], [8.142, 2.26, 10.223], [4.75, 1.931, 9.724], [7.114, 10.939, 5.186], [7.324, 4.411, 4.159], [2.183, 7.45, 5.381], [10.817, 4.294, 2.698], [3.46, 5.521, 6.742], [4.891, 1.285, 5.123], [6.146, 4.182, 9.955], [6.594, 1.548, 7.119], [10.769, 2.227, 3.852], [8.682, 4.807, 10.165], [4.1, 1.792, 0.909], [0.029, 3.046, 9.011], [8.947, 8.438, 1.061], [1.33, 3.503, 0.382], [10.064, 6.39, 7.678], [1.7, 1.454, 8.672], [3.1, 9.92, 5.443], [7.686, 1.152, 3.326], [9.367, 0.069, 4.617], [10.668, 9.622, 2.713], [9.254, 1.069, 1.47], [6.468, 10.619, 0.778], [2.83, 10.679, 7.854], [2.191, 6.044, 0.354], [3.794, 11.058, 10.485], [1.551, 6.709, 7.782], [3.654, 2.396, 3.458], [7.523, 5.496, 1.708], [5.61, 4.838, 6.03], [7.615, 3.501, 7.97], [3.768, 8.201, 7.308], [3.506, 4.252, 10.107], [3.56, 4.289, 1.636]], "Si": [[9.193, 6.963, 6.376], [4.77, 3.522, 9.417], [5.676, 9.244, 0.997], [2.798, 7.0, 6.819], [4.363, 2.834, 2.101], [10.78, 0.85, 4.661], [0.138, 7.272, 8.341], [6.836, 5.517, 5.219], [5.471, 7.404, 3.253], [2.533, 4.471, 0.263], [9.341, 9.317, 7.962], [5.937, 0.506, 6.059], [1.407, 7.392, 11.072], [7.225, 4.194, 2.543], [10.407, 8.992, 1.236], [3.759, 9.806, 6.924], [7.7, 3.676, 9.593], [2.858, 8.662, 4.483], [2.973, 9.979, 0.332]]}}, "structure_relaxed_by_dft": {"cubic_cell_side_angstrom": 11.105, "positions_angstrom": {"B": [[3.739, 1.989, 4.819], [0.713, 9.909, 3.315], [1.946, 0.101, 8.733], [0.566, 1.918, 9.427], [4.192, 1.226, 10.742], [4.635, 4.741, 6.818], [8.414, 1.662, 2.298], [8.048, 0.337, 4.364], [9.781, 0.909, 6.945], [7.721, 2.359, 7.307], [3.627, 5.432, 2.623], [10.969, 3.594, 3.815], [0.65, 10.914, 10.83]], "La": [[8.267, 10.984, 10.676], [7.618, 6.915, 11.005], [10.138, 3.223, 0.43], [0.5, 6.35, 3.522], [1.269, 3.392, 6.91]], "O": [[1.736, 8.967, 3.319], [5.78, 3.337, 2.39], [2.493, 8.526, 10.855], [4.092, 9.613, 1.444], [10.619, 10.058, 0.045], [4.234, 8.194, 3.923], [11.005, 8.755, 7.983], [11.013, 1.091, 6.259], [8.936, 1.953, 6.794], [0.313, 4.201, 4.961], [0.105, 1.173, 10.509], [4.433, 3.846, 7.834], [2.811, 2.393, 5.698], [8.284, 3.038, 2.083], [0.353, 7.732, 1.212], [1.287, 10.438, 9.61], [0.853, 11.02, 4.08], [8.623, 9.034, 9.305], [9.502, 10.933, 7.726], [2.678, 5.586, 3.489], [4.749, 6.148, 2.372], [7.975, 5.971, 6.251], [1.631, 10.803, 0.835], [6.302, 6.767, 4.432], [10.136, 6.982, 5.018], [5.246, 10.456, 6.948], [0.419, 6.969, 9.902], [5.852, 8.321, 10.869], [6.241, 8.381, 2.303], [8.769, 8.471, 6.722], [8.116, 2.229, 10.186], [4.617, 1.993, 9.687], [7.114, 10.969, 5.234], [7.433, 4.399, 4.142], [2.154, 7.543, 5.372], [10.786, 4.309, 2.666], [3.623, 5.645, 6.559], [4.893, 1.322, 5.162], [6.147, 4.168, 9.913], [6.596, 1.61, 7.147], [10.702, 2.224, 3.798], [8.676, 4.793, 10.216], [4.122, 1.78, 0.902], [11.061, 3.017, 8.975], [8.875, 8.468, 1.046], [1.337, 3.502, 0.299], [10.116, 6.354, 7.642], [1.681, 1.474, 8.686], [3.139, 9.986, 5.415], [7.681, 1.134, 3.334], [9.368, 0.062, 4.629], [10.652, 9.614, 2.696], [9.227, 1.031, 1.451], [6.476, 10.677, 0.848], [2.796, 10.712, 7.826], [2.169, 6.048, 0.559], [3.772, 11.062, 10.466], [1.607, 6.607, 7.712], [3.584, 2.266, 3.456], [7.377, 5.463, 1.68], [5.726, 4.695, 6.044], [7.696, 3.546, 7.957], [3.75, 8.253, 7.305], [3.54, 4.392, 10.158], [3.515, 4.225, 1.689]], "Si": [[9.255, 6.954, 6.338], [4.725, 3.585, 9.406], [5.674, 9.301, 1.033], [2.837, 7.03, 6.763], [4.32, 2.771, 2.141], [10.773, 0.859, 4.628], [0.214, 7.205, 8.317], [6.875, 5.473, 5.204], [5.426, 7.371, 3.233], [2.536, 4.486, 0.309], [9.432, 9.294, 7.958], [5.938, 0.551, 6.1], [1.414, 7.371, 0.014], [7.187, 4.157, 2.545], [10.349, 8.984, 1.231], [3.757, 9.856, 6.919], [7.709, 3.67, 9.586], [2.86, 8.73, 4.462], [2.963, 10.0, 0.353]]}}, "run_times": ["melt and quench on the learned potential PET-MAD-S 1.6 (with VASP's single points, to correct its pressure), 6 runs (99 to 102 atoms): 5,632 to 7,061 s each on 4 vCPUs (AMD EPYC).", "r²SCAN+rVV10 relaxation in VASP, 6 runs (99 to 102 atoms): 254 to 2,240 s each on 16 vCPUs (AMD EPYC, Intel Xeon).", "r²SCAN response to a field in VASP, 4 runs (99 to 102 atoms): 885 to 1,916 s each on 16 vCPUs (AMD EPYC, Intel Xeon).", "r²SCAN+rVV10 force constants in VASP, 4 runs (99 to 102 atoms): 544 to 781 s each on 16 vCPUs (AMD EPYC, Intel Xeon).", "r²SCAN+rVV10 elastic constants in VASP, 6 runs (99 to 102 atoms): 915 to 1,192 s each on 16 vCPUs (AMD EPYC, Intel Xeon).", "HSE06 levels in VASP, 4 runs (99 to 102 atoms): 130 to 228 s each on 16 vCPUs (AMD EPYC, Intel Xeon).", "r²SCAN optical spectrum in VASP, 4 runs (99 to 102 atoms): 359 to 1,158 s each on 16 vCPUs (AMD EPYC)."]}